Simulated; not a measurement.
{"material": "amorphous SiO₂/largely crystalline HfO₂ with an oxide layer of La", "family": "dipole layers between amorphous silica and largely crystalline hafnia", "design": {"dopant": "La", "codopant": null, "share": 50}, "added_cations_1e14_per_cm2": {"La": 7.26}, "method": "Learned potentials made this structure. NEP89 quenched the two films, and PET-MAD relaxed them, and then, with every mass set to 25 u, melted the middle of the stack at 5000 K, held it at 3200 K for 4.5 ps, cooled it to 1400 K in 9 ps and then to 100 K, and relaxed it. r²SCAN at 500 eV (PAW, Γ point, dipole correction) then relaxed it for up to 12 steps, towards 0.12 eV/Å. Atoms tagged 0 stayed where the potentials put them, and those tagged 2 moved as one body. The undoped stacks' and crystalline oxides' values were calculated beforehand in the DFT code, with the same PAW files. A threshold shift is the vacuum step of a blank, which is the same stack with a layer of HfO₂, less this stack's.", "check_against_measurements": "This method missed its check: for six elements, differences between mean shifts were 0.32 V off, where 0.25 was allowed and predicting no change gives 0.44. That supports a large change's direction, and not its size. The other quantities are unchecked.", "limits": "There is no silicon channel, gate metal or fixed charge, and the layer was put at the interface by hand. The potentials have no explicit long-range electrostatics. PET-MAD's energies favour large dipoles more than r²SCAN's do, so it probably exaggerates differences between layers. The slab's free faces can set its gap. The melt's height is fixed by an assumed volume for each oxide, which the added thickness mostly repeats.", "note": "This is one small glass. Its step scatters from glass to glass by 0.6 to 1.2 V, depending on the layer, so only the mean of many is a prediction. A state's shares are as the DFT code divides it among the atoms, and another division would give other shares.", "zero_of_the_shifts": "The blank only adds HfO₂ to HfO₂, which should shift nothing, yet its vacuum step lies 0.26 ± 0.05 V from that of the stack with no layer, for an unknown cause. So the zero of these shifts is unsure by about that much, and those from the blank were mostly more negative than the measured ones.", "threshold_shift_of_all_cells_V": {"mean": -0.573, "standard_error": 0.06, "cells": 127, "mean_from_the_stack_with_no_layer": -0.309}, "r2SCAN": {"vacuum_step_hafnia_less_silica_eV": -0.77, "slab_gap_eV": 4.314, "highest_filled_state_shares": {"O": 0.93, "Si": 0.0, "Hf": 0.0, "La": 0.07}, "lowest_empty_state_shares": {"O": 0.43, "Si": 0.0, "Hf": 0.53, "La": 0.04}, "threshold_shift_V": -0.774, "largest_force_left_eV_per_angstrom": 0.655, "dopants": {"La": {"effective_coordination_number": 5.47, "oxygen_bond_angstrom": 2.419, "share_of_its_oxygens_on_Si": 0.56, "share_of_its_oxygens_on_Hf": 0.44}}, "Si_O_Si_bridges": 40, "oxygens_on_one_Si": 16, "O_O_bonds": 0}, "structure_from_the_learned_potentials": {"cell_angstrom": [10.5, 10.5, 30.0], "elements": "O Si Si Si O O O Si O O O O O O O Si O O Si Si O O Si O O Si O O Si O Si O Si O Si O O O Si O O O O O Si Si O O O Si O O O O Si O O Si O O O O O Si O Si O Si Si Si O O O O O Hf O Hf O O Hf Hf Hf Hf Hf O O O Hf O O O O Hf O Hf O O O O O O O O O O O O O Hf O Hf Hf O Hf Hf O O O O Hf Hf O O O Hf O O Hf O Hf Hf Hf O O O Hf O O O O Hf O O O O La O O La O La La O O La La O La O La O O O", "tags": "11101010011010101100010010001110100001111110111101101010100001010011101011112111111121212122222122121222122212212221111121112221112222112212212111111111111111111111", "positions_angstrom": [[0.63, 6.406, 11.001], [6.08, 9.207, 10.634], [1.32, 6.341, 12.482], [6.634, 8.382, 7.677], [5.87, 1.401, 13.131], [3.826, 2.789, 8.992], [8.304, 2.015, 16.665], [9.465, 2.589, 8.445], [0.504, 2.255, 7.981], [7.084, 9.051, 11.918], [10.293, 5.567, 15.748], [0.215, 10.23, 7.939], [4.643, 7.808, 13.69], [9.564, 5.928, 6.258], [5.557, 0.25, 10.725], [0.152, 10.073, 6.303], [0.955, 4.826, 18.084], [6.292, 2.829, 10.844], [8.408, 1.641, 6.008], [4.251, 2.934, 7.452], [5.741, 6.997, 7.679], [4.894, 8.113, 10.948], [5.97, 5.375, 7.6], [7.142, 5.053, 6.536], [6.642, 5.357, 11.62], [5.689, 0.572, 6.27], [8.088, 7.968, 7.134], [10.138, 7.206, 8.568], [0.572, 2.478, 10.771], [0.842, 7.513, 13.505], [5.951, 4.399, 10.537], [8.391, 1.663, 7.643], [3.406, 3.284, 10.459], [6.766, 9.087, 9.119], [2.854, 0.858, 6.316], [1.548, 0.157, 5.644], [4.211, 0.313, 5.6], [1.176, 1.023, 10.209], [10.074, 7.372, 10.195], [9.064, 4.678, 12.306], [4.331, 4.59, 10.725], [9.467, 3.237, 14.44], [1.795, 3.525, 10.533], [4.683, 4.481, 7.153], [7.756, 8.535, 13.311], [3.88, 7.903, 12.261], [1.52, 6.96, 16.985], [9.609, 2.592, 10.058], [3.076, 2.492, 6.391], [10.188, 3.868, 13.162], [8.612, 6.784, 10.682], [6.43, 4.784, 9.036], [10.34, 8.868, 10.678], [9.149, 4.119, 8.049], [8.109, 5.931, 11.961], [2.651, 0.53, 7.926], [2.918, 6.572, 12.192], [9.586, 7.378, 7.035], [9.504, 0.503, 5.61], [8.792, 3.213, 5.609], [6.974, 1.133, 5.42], [3.878, 2.158, 11.548], [6.045, 9.573, 6.764], [5.464, 1.622, 11.592], [5.433, 1.809, 7.307], [8.686, 4.574, 6.555], [2.712, 1.206, 14.373], [1.772, 0.434, 15.447], [1.173, 5.329, 16.549], [1.196, 0.878, 8.56], [0.275, 0.221, 14.837], [10.424, 8.464, 6.137], [8.478, 2.744, 21.022], [6.851, 10.045, 18.382], [1.373, 2.899, 20.708], [8.536, 6.652, 19.118], [10.164, 1.301, 22.765], [3.365, 3.732, 20.373], [4.922, 7.797, 20.943], [10.264, 5.802, 20.125], [6.992, 8.647, 16.897], [10.016, 3.826, 20.312], [10.035, 9.236, 20.382], [6.665, 9.215, 20.382], [6.664, 5.08, 24.154], [2.878, 5.632, 19.909], [4.916, 9.032, 24.518], [2.327, 9.388, 15.573], [4.916, 7.664, 23.048], [3.161, 2.713, 18.704], [3.16, 3.829, 22.568], [6.664, 6.547, 22.759], [10.168, 3.829, 22.571], [10.164, 5.078, 24.157], [3.162, 1.3, 22.763], [8.498, 0.911, 18.33], [4.911, 3.782, 24.518], [1.417, 9.028, 24.52], [6.639, 7.605, 19.011], [10.163, 6.548, 22.764], [4.993, 6.246, 17.315], [1.416, 3.782, 24.53], [1.413, 0.971, 24.58], [8.414, 0.975, 24.579], [5.079, 9.09, 16.558], [8.41, 6.226, 24.577], [6.671, 3.827, 22.571], [4.915, 0.973, 24.572], [6.197, 4.17, 15.204], [4.915, 2.414, 23.047], [6.672, 9.077, 22.565], [1.334, 1.637, 18.755], [1.414, 7.663, 23.045], [1.413, 6.225, 24.578], [8.415, 7.665, 23.046], [1.359, 6.698, 19.087], [6.805, 2.081, 18.911], [2.516, 4.858, 15.788], [8.656, 9.855, 16.664], [1.37, 8.123, 20.832], [10.164, 10.325, 24.151], [3.268, 9.18, 20.479], [2.421, 0.236, 19.668], [8.046, 4.722, 19.318], [3.166, 6.549, 22.763], [6.666, 10.328, 24.15], [10.166, 9.078, 22.564], [8.337, 10.38, 20.407], [6.685, 3.416, 20.332], [8.448, 7.839, 20.851], [1.413, 2.416, 23.054], [8.416, 2.418, 23.052], [3.163, 10.325, 24.15], [8.419, 3.783, 24.529], [9.959, 2.545, 18.772], [3.177, 7.947, 18.87], [3.163, 5.077, 24.155], [6.668, 1.299, 22.76], [4.985, 10.255, 20.285], [4.916, 6.225, 24.58], [8.418, 9.032, 24.521], [4.738, 6.569, 19.2], [3.163, 9.077, 22.563], [5.24, 4.789, 19.938], [6.984, 8.977, 14.695], [4.905, 2.527, 20.968], [4.233, 3.261, 14.922], [9.165, 9.298, 13.51], [7.984, 6.909, 13.27], [3.672, 7.245, 15.852], [10.392, 0.102, 18.943], [8.097, 4.385, 16.18], [8.535, 0.966, 14.738], [3.045, 9.296, 12.36], [1.749, 1.208, 16.876], [4.768, 0.919, 18.15], [4.63, 10.201, 14.379], [10.128, 7.948, 18.776], [0.838, 9.837, 12.424], [1.004, 4.849, 13.13], [10.329, 8.132, 15.665], [0.194, 2.468, 12.339], [4.994, 1.454, 15.994], [8.22, 6.961, 17.065]]}, "structure_after_r2SCAN": {"cell_angstrom": [10.5, 10.5, 30.0], "elements": "O Si Si Si O O O Si O O O O O O O Si O O Si Si O O Si O O Si O O Si O Si O Si O Si O O O Si O O O O O Si Si O O O Si O O O O Si O O Si O O O O O Si O Si O Si Si Si O O O O O Hf O Hf O O Hf Hf Hf Hf Hf O O O Hf O O O O Hf O Hf O O O O O O O O O O O O O Hf O Hf Hf O Hf Hf O O O O Hf Hf O O O Hf O O Hf O Hf Hf Hf O O O Hf O O O O Hf O O O O La O O La O La La O O La La O La O La O O O", "tags": "11101010011010101100010010001110100001111110111101101010100001010011101011112111111121212122222122121222122212212221111121112221112222112212212111111111111111111111", "positions_angstrom": [[0.583, 6.497, 10.953], [6.067, 9.217, 10.582], [1.306, 6.457, 12.411], [6.634, 8.382, 7.677], [6.269, 1.383, 12.883], [3.826, 2.789, 8.992], [8.075, 2.343, 16.318], [9.465, 2.589, 8.445], [0.504, 2.255, 7.981], [7.042, 9.076, 11.868], [10.263, 5.713, 15.707], [0.215, 10.23, 7.939], [4.514, 8.042, 13.546], [9.564, 5.928, 6.258], [5.551, 0.266, 10.594], [0.152, 10.073, 6.303], [1.081, 5.024, 17.979], [6.415, 2.87, 10.697], [8.408, 1.641, 6.008], [4.251, 2.934, 7.452], [5.741, 6.997, 7.679], [4.873, 8.129, 10.829], [5.97, 5.375, 7.6], [7.142, 5.053, 6.536], [6.649, 5.378, 11.623], [5.689, 0.572, 6.27], [8.088, 7.968, 7.134], [10.138, 7.206, 8.568], [0.591, 2.49, 10.768], [0.862, 7.635, 13.423], [5.982, 4.431, 10.525], [8.391, 1.663, 7.643], [3.462, 3.259, 10.476], [6.766, 9.087, 9.119], [2.854, 0.858, 6.316], [1.548, 0.157, 5.644], [4.211, 0.313, 5.6], [1.18, 1.034, 10.203], [10.019, 7.458, 10.166], [9.136, 4.768, 12.087], [4.367, 4.576, 10.763], [9.393, 3.494, 14.322], [1.859, 3.491, 10.574], [4.683, 4.481, 7.153], [7.728, 8.577, 13.251], [3.803, 8.025, 12.096], [1.477, 7.207, 16.824], [9.626, 2.587, 10.051], [3.076, 2.492, 6.391], [10.198, 3.996, 13.051], [8.539, 6.857, 10.571], [6.43, 4.784, 9.036], [10.238, 8.953, 10.653], [9.149, 4.119, 8.049], [8.123, 5.998, 11.866], [2.651, 0.53, 7.926], [2.903, 6.65, 12.065], [9.586, 7.378, 7.035], [9.504, 0.503, 5.61], [8.792, 3.213, 5.609], [6.974, 1.133, 5.42], [4.059, 2.174, 11.566], [6.045, 9.573, 6.764], [5.655, 1.644, 11.43], [5.433, 1.809, 7.307], [8.686, 4.574, 6.555], [2.554, 1.412, 14.071], [1.687, 0.701, 15.239], [1.185, 5.579, 16.429], [1.196, 0.878, 8.56], [0.145, 0.562, 14.758], [10.424, 8.464, 6.137], [8.505, 3.209, 20.664], [6.718, 10.372, 18.045], [1.384, 3.341, 20.376], [8.6, 7.116, 18.86], [10.21, 1.782, 22.42], [3.372, 4.104, 19.997], [4.916, 8.238, 20.618], [10.28, 6.219, 19.839], [6.673, 8.843, 16.636], [10.043, 4.239, 19.896], [10.183, 9.77, 19.992], [6.654, 9.736, 20.055], [6.71, 5.561, 23.809], [3.004, 6.06, 19.635], [4.961, 9.513, 24.174], [2.143, 9.605, 15.239], [4.961, 8.145, 22.703], [3.162, 2.809, 18.514], [3.205, 4.31, 22.223], [6.709, 7.028, 22.414], [10.213, 4.31, 22.226], [10.209, 5.559, 23.812], [3.207, 1.781, 22.418], [8.419, 1.185, 17.896], [4.957, 4.264, 24.174], [1.462, 9.509, 24.175], [6.712, 7.997, 18.898], [10.208, 7.029, 22.419], [5.264, 7.215, 16.991], [1.462, 4.263, 24.186], [1.459, 1.452, 24.236], [8.459, 1.456, 24.234], [4.898, 9.748, 16.166], [8.456, 6.707, 24.233], [6.716, 4.308, 22.226], [4.96, 1.454, 24.228], [6.067, 4.74, 14.94], [4.96, 2.895, 22.702], [6.717, 9.558, 22.22], [1.24, 1.924, 18.519], [1.459, 8.144, 22.7], [1.458, 6.706, 24.233], [8.46, 8.146, 22.701], [1.402, 7.053, 18.904], [6.784, 2.468, 18.562], [2.555, 5.205, 15.633], [8.486, 10.153, 16.355], [1.395, 8.386, 20.554], [10.21, 10.806, 23.806], [3.208, 9.623, 20.172], [1.685, 0.488, 19.974], [8.128, 5.143, 18.919], [3.211, 7.03, 22.418], [6.712, 10.81, 23.805], [10.212, 9.559, 22.219], [8.378, 10.83, 19.979], [6.719, 3.839, 19.916], [8.586, 8.386, 20.535], [1.459, 2.897, 22.71], [8.462, 2.899, 22.707], [3.209, 10.806, 23.805], [8.465, 4.264, 24.184], [9.95, 2.87, 18.405], [3.194, 8.383, 18.536], [3.208, 5.558, 23.81], [6.713, 1.78, 22.415], [4.851, 10.693, 19.83], [4.961, 6.706, 24.236], [8.463, 9.513, 24.176], [4.813, 7.051, 18.919], [3.209, 9.558, 22.218], [5.27, 5.122, 19.201], [6.842, 8.965, 14.55], [4.956, 3.056, 20.652], [4.217, 3.835, 14.43], [9.1, 9.396, 13.479], [8.037, 6.963, 13.18], [3.511, 7.707, 15.631], [10.278, 0.408, 18.292], [8.033, 4.716, 16.012], [8.385, 1.224, 14.425], [2.97, 9.412, 12.059], [1.964, 1.351, 16.713], [4.834, 1.358, 17.535], [4.517, 10.576, 13.988], [10.225, 8.357, 18.46], [0.778, 9.902, 12.415], [1.036, 4.945, 13.043], [10.152, 8.511, 15.694], [0.174, 2.546, 12.32], [4.966, 1.983, 15.402], [8.234, 7.341, 16.849]]}, "run_times": ["melt and quench of 2 cells with the learned potential PET-MAD, 64 runs (164 atoms): 2,375 to 5,383 s each on 4 vCPUs (AMD EPYC, Intel Xeon).", "r²SCAN relaxation, 128 runs (164 atoms): 133 to 978 s each on 16 vCPUs (AMD EPYC, Intel Xeon).", "HSE06 single point, 4 runs (164 atoms): 462 to 799 s each on 16 vCPUs (AMD EPYC, Intel Xeon)."]}